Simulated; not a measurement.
{"formula": "TmMn6Sn6", "space_group": "P6/mmm", "property": "magnetic moments under pressure", "method": {"name": "r²SCAN, from cells of slightly less and more volume with the shape and atoms relaxed, at 0 K", "program": "our DFT code", "known_error": "In our tests of r²SCAN on three strongly magnetic metals, the net moment's fall with pressure was within 12% of the measured one in two of them, but three times too small in YFe₂, and in 29 crystals whose d ln m/d ln V was 1 or more, another meta-GGA found no magnetic order in half, and typically differed by a factor of two in the rest; none of those tests used our PAW files with 4f in the core."}, "notes": ["r²SCAN can give V, Cr or Mn moments that are too large, or that the real metal lacks, and may then make it far too soft. In one test, on ten metals in which a third or more of the atoms were of those elements and had at least 1 μB, three bulk moduli were 24 to 43% below the measured ones, and the rest within 18%.", "The values leave out spin–orbit coupling.", "The remaining notes are on the crystal's structure and ground state.", "Tm is calculated as trivalent, with its 4f electrons held in the core, so their moment and levels are left out. Its PAW file is pslibrary's, regenerated with an added f projector that was set by agreement with VASP.", "The ground state's values with spin–orbit coupling are our DFT code's without it, plus the changes that VASP finds in r²SCAN, since our DFT code can't add it with our PAW files that hold 4f electrons in the core.", "r²SCAN can give a metal moments that are too large, or that the real one lacks, and can choose the wrong order.", "r²SCAN's large moments on Mn made several metals' volumes over 5% too large in our tests."], "caution": "The crystal's structure or ground state is in some doubt; see the notes after the results.", "values": {"log_moment_slope_with_log_volume": 0.92, "hydrostatic_bulk_modulus_GPa": 63.8}, "structure": {"cell": {"a": 5.624, "c": 9.071}, "sites": [["Tm", "1a", 0, 0, 0], ["Mn", "6i", 0.5, 0, 0.2467], ["Sn", "2c", "1/3", "2/3", 0], ["Sn", "2d", "1/3", "2/3", 0.5], ["Sn", "2e", 0, 0, 0.3372]], "relaxed_in": "r²SCAN", "starting_structure": "a calculated one from the Materials Project"}, "ground_state": {"method": "r²SCAN", "program": "our DFT code", "energy_above_hull_meV_per_atom": 0, "magnetic_order_without_4f_moments": "antiferromagnetic"}, "notes_on_the_results": {"notes": ["With 2% less and more volume (steps of 0.02 in ln V), and the shape and atoms relaxed, in the same magnetic order, the pressure changes by +1.33 and −1.22 GPa, which is a bulk modulus of 63.8 GPa. Each 1% of volume changes a by 0.39% and c by 0.22%.", "The integral of the spin density's size, which is 1.83 μB per atom, changes by −1.89% when squeezed and by +1.80% when stretched, so d ln m/d ln V is 0.92.", "The remaining notes are on the crystal's structure and ground state.", "In its magnetic order, a distortion strains the crystal by up to 0.5% and shifts atoms by up to 0.03 Å, which is averaged out in the structure that is given."]}, "run_times": {"this_property": ["Our DFT code, r²SCAN relaxation in a fixed cell, 7 runs (26 atoms, 200 k-points, spin-polarised): from 1.7 min (3 steps) to 2.8 min (4 steps) on 16 vCPUs (AMD EPYC), summing to 15 min."]}}